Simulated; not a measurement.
{"formula": "CsLiCdP2O7", "space_group": "Pmc2_1", "property": "surface energy and band edges", "of": {"face": "(0 1 0)", "terminations": ["Cs (out of CsP2O2), with half a plane of O at 0.88 Å, 4 O at 2.07 Å, Li2P2O (out of CsLi2P2O) at 2.40 Å and CsLi2P2 at 2.70 Å beneath it as cut", "Cs (out of CsLi2P2O), with 2 O at 1.07 Å, half a plane of O at 1.61 Å, 2 Cd at 2.09 Å, O at 2.20 Å, P2O2 (out of CsP2O2) at 2.47 Å and CsP2O2 at 2.62 Å beneath it as cut"]}, "method": {"name": "r²SCAN on a slab", "program": "dft"}, "notes": ["The cut isn't flat, but goes round some atoms.", "The slab's two sides differ, so its energy and stress are their means, and any pair of numbers is in the order of the terminations.", "The slab is bare and stoichiometric. A learned potential (PET-OMat) chose its cut.", "The remaining notes are on the crystal's structure and ground state.", "The gap in r²SCAN is typically 20 to 30% too narrow, by our tests."], "caution": "Some of these results are doubtful; see the notes after them.", "structure": {"cell": {"a": 12.69, "b": 5.341, "c": 10.612}, "sites": [["Cs", "2a", 0, 0.0204, 0], ["Cs", "2b", 0.5, 0.4758, 0.2561], ["Li", "4c", 0.25, 0.479, 0.0134], ["Cd", "4c", 0.249, 0.0845, 0.7238], ["P", "4c", 0.1178, 0.4683, 0.2558], ["P", "4c", 0.3817, 0.0122, 0.498], ["O", "2a", 0, 0.4534, 0.8007], ["O", "2b", 0.5, 0.0637, 0.0414], ["O", "4c", 0.1202, 0.1848, 0.2571], ["O", "4c", 0.1379, 0.4106, 0.6278], ["O", "4c", 0.1894, 0.4064, 0.8527], ["O", "4c", 0.3123, 0.1735, 0.0694], ["O", "4c", 0.3594, 0.2746, 0.5469], ["O", "4c", 0.379, 0.0144, 0.8558]], "relaxed_in": "r²SCAN", "starting_structure": "a calculated one from the Materials Cloud three-dimensional crystals database, as copied in the data set Massive Atomic Diversity", "slab": {"atoms": 144, "thickness_A": 16.0, "surface_cell": {"a": 10.61, "b": 12.69, "gamma": 90.0}}}, "values": {"mean_surface_energy_J_per_m2": null, "ionisation_energy_eV": null, "electron_affinity_eV": null}, "ground_state": {"method": "r²SCAN", "program": "dft", "energy_above_hull_meV_per_atom": 0, "magnetic_order": "none"}, "notes_on_the_results": {"notes": ["As cut, the slab has an electric field inside, from a polar cut or from charge that passes between its sides, and it wasn't relaxed. Another termination of this face needn't have one. Such a field tilts a slab's levels, and makes its energy depend on its thickness. So its figures are unreliable, and none is given as a value.", "The cut breaks 13.4 Cs–O (3.14 to 3.69 Å), 4.5 Cd–O (2.21 to 2.46 Å) and 3.0 Li–O (1.91 to 1.95 Å) bonds per nm², for the two new faces together."], "on_the_method": {"known_error": "None applies, since it gives no value."}}, "run_times": {"this_property": ["The learned potential PET-OMat, first guess at the structure, which DFT may not use (48 atoms): 17 s on 4 vCPUs (AMD EPYC).", "The learned potential PET-OMat, screening and relaxations of candidate slabs, 8 runs: from 11 s (at most 128 atoms) to 24 min (at most 200 atoms, 9 faces) on 16 vCPUs, summing to 63 min.", "r²SCAN relaxation in a fixed cell, 8 runs (cell with vacuum): from 95 s (144 atoms, 2 k-points, 10 steps) to 7.9 min (240 atoms, 4 k-points, 10 steps) on 16 vCPUs, summing to 27 min.", "r²SCAN single point, 26 runs: from 20 s (48 atoms, 24 k-points) to 16 min (240 atoms, 22 k-points, cell with vacuum) on 16 vCPUs, summing to 75 min.", "r²SCAN single point, 3 runs (48 atoms, 20 k-points): 37 to 67 s each on 4 vCPUs, summing to 2.4 min.", "r²SCAN single point with band energies, 4 runs (240 atoms, 4 k-points, bands at 12 k-points, cell with vacuum): 5.7 to 8.1 min each on 16 vCPUs (AMD EPYC), summing to 28 min.", "r²SCAN single point with band energies, 2 runs (48 atoms, bands at 1 k-point): 23 s (8 k-points) and 31 s (12 k-points) on 4 vCPUs (AMD EPYC).", "HSE06 single point with band energies (48 atoms, 8 k-points, bands at 1 k-point): 31 s on 32 vCPUs (AMD EPYC).", "HSE06 single point, 4 runs (144 atoms, 2 k-points, cell with vacuum): 2.9 to 5.2 min each on 16 vCPUs, summing to 17 min.", "Together these used 57 vCPU-hours.", "These runs were for 9 cuts of its faces together."]}}